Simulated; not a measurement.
{"formula": "Cs2ZnPdF6", "space_group": "Fm-3m", "property": "orbital make-up of the electronic states", "method": {"name": "r²SCAN, with Löwdin's projections of the states", "program": "our DFT code", "known_error": "In our tests on 61 crystals, our DFT code and VASP agreed within 0.05 eV on a centre and 1 point on a share nine times in ten, but another choice of orbitals often changes a share by 10 to 60% of itself, and typically moves a centre by 0.1 eV, or by 0.3 for an early metal's d and 0.7 for a metal's p."}, "notes": ["Our DFT code projects the states on free atoms' orbitals, made orthogonal by Löwdin's method, and our own script averages over energy, so counts and shares are approximate.", "A shell's centre is the mean energy of the middle 80% of its filled states, over all its element's atoms, and its marks are the means around their 10% and 90% points. Its count includes its share of the bonds, so a formally empty shell has one too.", "What a shell has below the lowest energy that is counted, as in the 2s bands of N, O and F, is left out, so its count can be short.", "In our tests against measurement (in arXiv:1505.05245 and arXiv:2007.11150), r²SCAN put the d states of Zn and Cd 1.6 to 3.2 eV too high.", "Energies are from the valence-band top, and states are counted down to −12 eV, or −17 for Cs 5p and Zn 3d. A shell may have gaps between its marks, so its centre is a mean and needn't be a level. Weight in a distant band can pull a mark far out, and the centre too.", "The shares of the highest filled and the lowest empty state are means over any states that are degenerate with them. Those within 0.3 eV can differ, since a flatter band nearby can outweigh that state.", "The rest of the states lies in shells that aren't named, such as most elements' outer s, or in no orbital, as between the atoms. Most metals' empty p shells aren't projected on, so their neighbours' counts and shares take in part of that weight.", "The empty d shell of Cs isn't projected on, so the other atoms' shares take in part of that weight.", "These states are calculated without spin–orbit coupling, which would split Cs 5p.", "The remaining notes are on the crystal's structure and ground state.", "r²SCAN can choose the wrong magnetic order, or give one to a crystal that really has none."], "caution": "The crystal's structure or ground state is in some doubt; see the notes after the results.", "structure": {"cell": {"a": 8.594}, "sites": [["Cs", "8c", 0.25, 0.25, 0.25], ["Zn", "4a", 0, 0, 0], ["Pd", "4b", 0.5, 0.5, 0.5], ["F", "24e", 0.2406, 0, 0]], "relaxed_in": "r²SCAN", "starting_structure": "a calculated one from the Alexandria database"}, "values": {"filled_shells": {"Cs 5p": {"electrons_per_atom": 5.9, "centre_eV": -5.7, "lower_mark_eV": -6.4, "upper_mark_eV": -3.2}, "Zn 3d": {"electrons_per_atom": 9.9, "centre_eV": -4.34, "lower_mark_eV": -5.6, "upper_mark_eV": -2.3}, "Pd 4d": {"electrons_per_atom": 8.3, "centre_eV": -1.83, "lower_mark_eV": -4.7, "upper_mark_eV": -0.6}, "F 2p": {"electrons_per_atom": 5.8, "centre_eV": -3.13, "lower_mark_eV": -5.5, "upper_mark_eV": -1.7}}, "shares_within_0.3_eV_of_the_valence_band_top_percent": {"F 2p": 49, "Pd 4d": 42, "Zn 3d": 7, "the rest": 2}, "shares_within_0.3_eV_of_the_conduction_band_bottom_percent": {"Pd 4d": 75, "F 2p": 19, "Zn 3d": 1, "the rest": 6}, "shares_of_the_highest_filled_state_percent": {"F 2p": 51, "Pd 4d": 39, "Zn 3d": 8, "the rest": 2}, "shares_of_the_lowest_empty_state_percent": {"Pd 4d": 76, "F 2p": 13, "Zn 3d": 1, "the rest": 10}}, "ground_state": {"method": "r²SCAN", "program": "our DFT code", "energy_above_hull_meV_per_atom": 28, "magnetic_order": "antiferromagnetic"}, "notes_on_the_results": {"notes": ["The highest energy at which Cs 5p holds most of the states is −5.57 eV, with no empty range between that and the next filled states.", "The remaining notes are on the crystal's structure and ground state.", "Without a U, the gap in r²SCAN of a compound with moments on an open d shell can be several times too narrow."]}, "run_times": {"this_property": ["Our DFT code, r²SCAN single point with density of states (20 atoms, 48 k-points, 567-point k-mesh for the density of states, spin-polarised): 56 s on 16 vCPUs (Intel Xeon)."]}}